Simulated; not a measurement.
{"formula": "Na2TiV2O6", "space_group": "C2/m", "property": "effective masses", "method": {"name": "r²SCAN+U without spin–orbit coupling or phonons, as the bare bands' conductivity masses, averaged over each edge's carriers at 300 K", "program": "The DFT code and BoltzTraP2 26.3.1"}, "notes": ["A carrier's mass is the harmonic mean over directions.", "The distance to the next band is the least at one k-point, among the states within 0.1 eV of the edge.", "The moments are held in their order, which a real crystal may have lost at 300 K. Another order, even of nearly the same energy, can halve or double a heavy mass.", "These masses can depend strongly on the U, and with the same U two codes differed by a quarter in one of our tests. Real carriers in such a crystal may hop as small polarons, which are left out.", "The remaining notes are on the crystal's structure and ground state.", "In our tests on oxides, the gap in r²SCAN with a U missed measured ones by 0.5 eV on average, and was about as often too wide as too narrow.", "r²SCAN+U can choose the wrong magnetic order, or give one to a crystal that really has none."], "caution": "Some of these results are doubtful; see the notes after them.", "structure": {"cell": {"a": 5.207, "b": 8.849, "c": 5.748, "beta": 108.15}, "sites": [["Na", "4g", 0, 0.1706, 0], ["Ti", "2c", 0, 0, 0.5], ["V", "4h", 0, 0.3347, 0.5], ["O", "4i", 0.2587, 0, 0.3098], ["O", "8j", 0.2195, 0.1663, 0.6924]], "relaxed_in": "r²SCAN+U (U = 1.4 eV on Ti and 1 eV on V)", "starting_structure": "a calculated one from the Alexandria database"}, "values": {"electron_mass_mₑ": 2.7, "electron_masses_by_direction_mₑ": {"along b": 1.5, "at 7° from the normal to the bc plane": 2.9, "at 7° from c": 8.9}, "electron_density_of_states_mass_mₑ": 2.9, "effective_density_of_conduction_states_at_300_K_per_cm3": 1.3e+20, "distance_to_the_next_conduction_band_of_its_spin_eV": 0.5, "hole_mass_mₑ": 5.0, "hole_masses_by_direction_mₑ": {"along a": 2.1, "along b": 10, "normal to the ab plane": 30}, "hole_density_of_states_mass_mₑ": 5.3, "effective_density_of_valence_states_at_300_K_per_cm3": 3.1e+20, "distance_to_the_next_valence_band_of_its_spin_eV": 0.13}, "ground_state": {"method": "r²SCAN+U", "program": "dft", "energy_above_hull_meV_per_atom": 6, "magnetic_order": "antiferromagnetic"}, "notes_on_the_results": {"notes": ["The gap of these bands, 1.07 eV, is well under HSE06's, 2.41, but HSE06 can overstate the gaps of such compounds, so either may be the nearer.", "The magnetic cell is twice as large as the crystal's primitive cell. That folds the bands, so the next band can be the same one, brought from another wavevector."], "on_the_method": {"known_error": "We have no test on magnets or on bands as narrow as its holes', whose masses depend strongly on the functional and the U, and whose real carriers often hop as small polarons."}}, "run_times": {"this_property": ["r²SCAN+U single point with band energies, 5 runs (22 atoms, 180 k-points, spin-polarised): from 13 s (bands at 67 k-points) to 54 s (bands at 113 k-points) on 16 vCPUs, summing to 2.6 min.", "BoltzTraP2, band interpolation and Boltzmann transport (22 atoms, 12 bands, 437 irreducible k-points): 10 s on 4 vCPUs (AMD EPYC).", "Together these used 42 vCPU-minutes."]}}